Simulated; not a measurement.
{"fragment": "H", "formula": "H", "face": "IrAl(110)", "about": "Part of a network of reactions for the thermal atomic layer deposition of IrAl on itself. The slab was cut from the crystal at rev-vdW-DF2's lattice (a = 3.006 Å), and is 6.5 Å thick, with its lowest 50% of atoms held and Al and Ir outermost. In rev-vdW-DF2 it had the lowest surface energy, by only 1 to 3%, of 8 endings of 5 low-index faces that aren't polar, each in its smallest cell, at chemical potentials midway between those of the film's equilibria with its two neighbouring solids. In rev-vdW-DF2's tests of this slab with Cl, CO and an adatom, a finer k-mesh than the energies' moved an energy of adsorption by up to 0.04 eV (2.2%), a wider cell (where the site was the same) by 0.02 eV (1.0%), and more held layers by 0.08 eV (4.1%), where the percentages are of those energies' mean size.", "method": "Plane-wave PAW DFT. rev-vdW-DF2 made the structures and vibrations, from starts that learned potentials proposed, and r²SCAN+rVV10, optB88-vdW and RPBE are single points on those structures. optB88-vdW is close kin to rev-vdW-DF2, so their agreement shows little, and RPBE has no dispersion, so it binds large fragments too weakly. A star marks what is adsorbed. Each fragment is alone in its cell on a clean face, where a film that grows is crowded and rough. Energies are electronic, with no zero-point energy unless they say so. The slab is Al32Ir32, with its lowest 32 atoms held, in a cell of 1.02 nm² by 20 Å, with a dipole correction. Its k-mesh is 2×2 shifted for structures and 3×3 for energies, which are extrapolated from a Gaussian smearing of 0.2 eV. Each energy had a search for lower electronic states. rev-vdW-DF2's also tested for a magnet, and the other methods have spin only where it found one. Free molecules and solids were relaxed in rev-vdW-DF2 too, in cells and meshes of their own, and each method has one cutoff for them and the slab. Atoms count as bonded within 1.22 times the sum of their covalent radii plus 0.1 Å, and hollows of different stacking aren't told apart. Wavenumbers are with the slab held still, so by the reduced mass the stretch of a bond to one of its atoms is too low, by up to about half where that atom is much the lighter.", "search": "The learned potential PET-MAD relaxed 32 starts, which were made by docking it at random sites. Another learned potential relaxed 48 more starts. DFT relaxed 4 of the proposed structures.", "known_errors": ["Against 9 binding energies of H, O and small molecules on Ru, Rh and Ir, derived from measurements, the mean absolute error was 0.33 eV (29% of the mean size) in rev-vdW-DF2, 0.49 (43%) in r²SCAN+rVV10, 0.33 (29%) in optB88-vdW and 0.29 (25%) in RPBE. In rev-vdW-DF2, all of them were too strong. RPBE's error is mostly that of NH₃ and two alkanes, which it binds too weakly or not at all. In rev-vdW-DF2, 7 differences between them of over 0.2 eV (0.61 on average) were 25% off, and 100% had the right sign. So rev-vdW-DF2 missed our pass mark (0.2 eV and 25%, with differences under 50% off and 85% right in sign). Trends between faces are barely tested. No measured case had a halogen, a precursor or a large ligand, or was on Mo or a compound.", "A random 75 early fragments were searched again, about three times as hard and from another seed. In rev-vdW-DF2 that found a state over 0.1 eV lower (3% of a mean formation energy) in 6 of them, by at most 0.8 eV. The larger ones among them had had about 50 to 65 starts on PET-MAD, where later ones have 112."], "formation_energy_eV": {"reaction": "0.5 H2(g) → H*", "rev-vdW-DF2": -0.62, "r²SCAN+rVV10": -0.73, "optB88-vdW": -0.57, "RPBE": -0.52, "range": "0.21 eV, 34% of their mean size (0.16 eV without RPBE)", "signs": "agree"}, "in_rev-vdW-DF2": {"bonded": "H to 1 Ir", "bonds_to_the_slab_Å": {"H1–Ir(s)": [1.62]}, "bader_charge_e": -0.11, "work_function_eV": {"clean": 5.22, "with_it": 5.19}, "d_band_centre_of_the_bonded_atoms_when_clean_eV": -1.69, "largest_move_of_a_slab_atom_Å": 0.09, "wavenumbers_cm-1": "130 494 2040", "poses_and_their_eV_above_it_on_the_structures_mesh": [["H to 1 Ir", 0.0], ["H to 2 Ir", 0.27]], "structure_Å": "H1 0.00 0.00 1.46; Ir(s) 0.01 -0.01 -0.16"}, "run_times": ["a search for a fragment's poses with the learned potential PET-MAD (65 atoms): 64 s on 16 vCPUs (Intel Xeon).", "relaxations with a learned potential, and not DFT (65 atoms): 3 s on one shared H100.", "rev-vdW-DF2 relaxation of a slab, 5 runs (64 to 65 atoms): 18 to 64 s each on 16 vCPUs (AMD EPYC).", "rev-vdW-DF2 single point on a slab, with a search for lower electronic states, 3 runs (64 to 65 atoms): 11 to 175 s each on 16 vCPUs (AMD EPYC).", "r²SCAN+rVV10 single point on a slab, with a search for lower electronic states, 2 runs (64 to 65 atoms): 66 to 68 s each on 16 vCPUs (AMD EPYC).", "optB88-vdW single point on a slab, with a search for lower electronic states, 2 runs (64 to 65 atoms): 19 to 44 s each on 16 vCPUs (AMD EPYC).", "RPBE single point on a slab, with a search for lower electronic states, 2 runs (64 to 65 atoms): 17 to 26 s each on 16 vCPUs (AMD EPYC).", "rev-vdW-DF2 force constants of an adsorbate by finite differences in the DFT code (65 atoms): 109 s on 16 vCPUs (Intel Xeon)."]}